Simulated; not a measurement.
{"formula": "Th3PuO8", "space_group": "R-3m", "property": "magnetic ground state among collinear orders", "method": {"name": "r²SCAN+U (U = 1 eV on Pu)", "program": "dft", "known_error": "Our tests don't give its error for the magnetic order of a compound of Np or Pu, and it can choose the wrong order, or give one to a crystal that really has none."}, "notes": ["The moments are spins alone, and a site's is that within a sphere whose radius is about 0.4 of its atom's shortest bond.", "The values with spin–orbit coupling rest on a further run, with no atom moved and the spins started along c. All the others leave it out. A small change in an actinide's spin doesn't show that the coupling matters little.", "The moments on plutonium are the spins alone, without the orbital moment, which opposes the spin and is usually as large or larger. The real moments on plutonium, and their order, may be quite different, or they may vanish."], "caution": "Some of these results are doubtful; see the notes after them.", "structure": {"cell": {"a": 3.927, "c": 38.517}, "sites": [["Th", "3a", 0, 0, 0], ["Th", "6c", 0, 0, 0.2486], ["Pu", "3b", 0, 0, 0.5], ["O", "6c", 0, 0, 0.0634], ["O", "6c", 0, 0, 0.1856], ["O", "6c", 0, 0, 0.3121], ["O", "6c", 0, 0, 0.4391]], "relaxed_in": "r²SCAN+U (U = 1 eV on Pu)", "starting_structure": "a guess, made by putting other elements into another crystal's structure, and relaxing or resizing it with learned potentials"}, "values": {"magnetic_order": "ferromagnetic", "kind_of_order_is_decided_in_this_method": false, "net_moment_μB_per_formula_unit": 4.0, "magnetisation_T": 0.27, "site_moments_μB": {"Pu": 3.67}, "with_spin_orbit": {"sizes_of_spin_moments_μB": {"Pu": 3.51}, "net_spin_moment_μB_per_formula_unit": 3.86}, "without_it_on_the_same_k_points": {"sizes_of_spin_moments_μB": {"Pu": 3.67}, "net_spin_moment_μB_per_formula_unit": 4.0}, "list_of_orders": [{"order": "spins opposed in none of the Pu–Pu pairs at 3.93 Å, none at 6.80 Å and all at 13.04 Å", "energy_meV_per_magnetic_atom": 0.0}, {"order": "parallel spins", "energy_meV_per_magnetic_atom": 0}, {"order": "spins opposed in 1/3 of the Pu–Pu pairs at 3.93 Å, 2/3 at 6.80 Å and 1/6 at 13.04 Å", "energy_meV_per_magnetic_atom": 4.4}, {"order": "spins opposed in 2/3 of the Pu–Pu pairs at 3.93 Å, 2/3 at 6.80 Å and 1/3 at 13.04 Å", "energy_meV_per_magnetic_atom": 8.5}]}, "ground_state": {"method": "r²SCAN+U", "program": "dft", "energy_above_hull_meV_per_atom": 8}, "notes_on_the_results": {"notes": ["By their coarse meshes of k-points, the list's energies can be several meV off.", "The magnetic order is undecided, since the lowest states are too close to rank with confidence. One of them has opposed spins and no net moment, and the values are for another.", "This is the lowest state found from six collinear starts. The list's distances and energies, per Pu, are from rougher runs with fewer k-points, on the structure relaxed from parallel spins. With the full k-points, and relaxed only where that promised a gain, the best other state lies within 0.1 meV per Pu of it. The list leaves out further states, from +8.6 up.", "The electrons with a U may settle in several states, and this is the lowest that a search found in this cell. A run that starts from free atoms' orbitals, with high parallel spins, ends instead in a metal. That lies 36 meV per atom above the lowest state that a search of the orbitals finds, with both on a starting guess that a learned potential had relaxed and DFT hadn't."]}}